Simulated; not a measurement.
{"series": "Guests making the same hops into vacancies of amorphous W₃₉Si₂₃N₃₈, in which only the guest changes", "guest": "La", "host": "amorphous W₃₉Si₂₃N₃₈", "what": "One La atom on a site of W, hopping into a vacancy of that site's element beside it. A real glass needn't diffuse by vacancies, which can close up, above all when it's warm.", "method": "Plane-wave PAW DFT in our DFT code, in neutral cells at the host's own lattice, with a Gaussian smearing of 0.1 eV and no vibrational terms. r²SCAN relaxed the atoms to about 0.025 eV/Å, and ran climbing-image elastic bands to 0.06, at the one k-point (¼, ¼, ¼) and without the program's default test that a top has only one unstable direction. Its energies are single points with a search for lower electronic states, on a shifted 2×2×2 mesh, with a smooth cutoff centred on 510 eV, and are extrapolated to no smearing. PBEsol and RPBE have the same structures, scaled to the host's volume in that functional, with no relaxation or search of their own, so a very low barrier can come out negative. They start from r²SCAN's state, or for a foreign guest from V to Ni afresh, with a moment on it.", "search": "The learned potential PET-MAD-S 1.6 tried 24 random vacancies, each with up to three of its nearest like atoms. 21 stayed open at both ends of a hop with a barrier, and each took its easiest such hop. r²SCAN ran 12 of them for the host's own atom, and these are among those that it confirmed. So they aren't a fair sample of all its sites, and probably favour that atom over a guest. A guest starts from that atom's band. The potential also relaxed three bowed paths for it, and r²SCAN ran the lowest that went another way, if that was about as low. Other neighbours' hops, and the vacancy's way back round the guest, weren't tried.", "definitions": "The substitution energy is that of exchanging a host atom for the guest, with both elements as reservoirs. It and the binding count from any lower state to which the host relaxed once its atom was put back (host_settled_by_eV). A vacancy's formation energy is against its own element too. The binding is positive where the guest makes the vacancy cheaper to form. The barrier is the path's top over its start. The activation over the host's own atom is the guest's barrier, less that atom's on the same hop and less the binding. An element's reference is its crystal, relaxed in each functional: double hexagonal close-packed La; body-centred cubic W. A rate is (kT/h) exp(−barrier/kT), with that prefactor assumed, for a guest that is already at the start. It ignores the hop back, and so is no rate of diffusion. Neighbours lie within 0.45 Å of the sum of the two covalent radii. Charges and volumes are Bader's, and are null where the program warned of unstable basins at or beside the guest, and for Be, whose charges proved erratic. Moments are Hirshfeld's, and in a host that is otherwise no magnet a small one on the cell alone may be an artefact. atoms_near lists those within 3.6 Å of the guest, by their x, y and z from it in Å. band is at the one k-point, and gives each image's distance of the guest from its start in Å, and its energy in eV. Of the other bands, an unfinished one was usually stopped as too high, so its top is no saddle, and one to no well ends under 0.05 eV below its top. band's_warnings are the program's own codes. estimated_change_at_a_relaxed_volume_eV comes from the pressures and the bulk modulus, and isn't included in any value.", "lab_check": "This sort of host hasn't been checked. In metallic glasses, changes between guests in the main method's mean activation over the host's own atom missed those in measured activation energies of diffusion by 105% of their size.", "known_errors": "Sites differ, and one guest's barriers in one host scatter by a median 60% of their mean. A missed path leaves a barrier too high. Twice as many bowed paths from another seed moved 48 barriers by a mean of 0.000 eV (0.0% of their mean size). Going from the one k-point to the mesh moved 1309 barriers of voids and vacancies by a mean of 0.05 eV (5% of their mean size), and a 3×3×3 mesh then moved 16 voids' barriers by a mean of 0.02 eV (1% of their mean size). VASP's r²SCAN, on the same structures, differed from 23 barriers by a mean of 0.005 eV (0.5% of their mean size). The test of a top's order left 13 voids' barriers unchanged, 12 of them in metallic glasses. Three more, in trial cells of nitrides, gave no comparison, as the repeat found a lower start. No larger cell was tried.", "the_host": {"cells": "3 periodic cells with no surface, chosen from four or five for a low energy and no strong Bragg peak, though so small a cell can be partly ordered or demixed. Learned potentials quenched them from the melt (NEP89, under 1 GPa, at about 7 and 30 K/ps), with springs to keep hot anions from pairing. The learned PET-MAD-S 1.6 annealed each briefly and kept whichever of 330 or more local disturbances, swaps of unlike atoms among them, lowered it, and r²SCAN relaxed it to about zero stress. Such a glass can still settle further, and a deposited film can be more porous, less pure or crystalline.", "atoms_in_a_cell": {"N": 43, "Si": 26, "W": 43}, "in_r²SCAN_without_spin": {"density_g_cm3": 10.99, "one_cell's_rough_bulk_modulus_GPa": 190, "states_at_the_Fermi_level_per_eV_and_atom": 0.27, "mean_Bader_charges_e": {"N": -1.89, "Si": 1.61, "W": 0.91}}}, "over_the_hops": {"on_W_sites": {"substitution_energy_eV": {"count": 4, "mean": {"r²SCAN": -0.17, "PBEsol": -0.2, "RPBE": -0.18}, "r²SCAN's_range": [-2.16, 1.81], "r²SCAN's_standard_error": 1.09, "methods'_agreement_beyond_0.05_eV": {"on_each_member's_sign": {"agree": 4, "disagree": 0}, "on_each_pair's_order": {"agree": 6, "disagree": 0}}}, "binding_to_the_vacancy_eV": {"count": 1, "mean": {"r²SCAN": -0.11, "PBEsol": -0.43, "RPBE": -0.15}, "methods'_agreement_beyond_0.05_eV": {"on_each_member's_sign": {"agree": 1, "disagree": 0}}}, "barrier_eV": null, "activation_over_the_host's_own_atom_eV": null}}, "hops": [{"hop": 1, "cell": 1, "between_sites_of": "W", "no_barrier": "From both sites the guest relaxed to within 1 Å of one place, so it makes no hop between them.", "substitution_energy_eV": {"r²SCAN": -1.95, "PBEsol": -1.93, "RPBE": -1.82}, "binding_to_the_vacancy_eV": {"r²SCAN": -0.11, "PBEsol": -0.43, "RPBE": -0.15}, "barrier_of_the_host's_own_atom_eV": {"r²SCAN": 1.34, "PBEsol": 1.42, "RPBE": 1.16}, "vacancy's_formation_energy_with_no_guest_eV": {"PBEsol": 0.91, "RPBE": 0.62}, "in_r²SCAN": {"with_no_vacancy": {"distance_from_the_site_Å": 0.5, "neighbours": {"N": {"count": 4, "shortest_Å": 2.31, "mean_Å": 2.65}, "Si": {"count": 3, "shortest_Å": 2.85, "mean_Å": 3.01}, "W": {"count": 11, "shortest_Å": 3.03, "mean_Å": 3.46}}, "charge_e": 1.52, "volume_Å³": 18.0, "moment_μB": 0.0}, "at_the_start": {"neighbours": {"N": {"count": 4, "shortest_Å": 2.42, "mean_Å": 2.63}, "Si": {"count": 3, "shortest_Å": 2.81, "mean_Å": 2.98}, "W": {"count": 9, "shortest_Å": 3.04, "mean_Å": 3.44}}, "charge_e": 1.54, "volume_Å³": 18.6, "moment_μB": 0.0, "atoms_near": "N 0.73 -2.28 -0.35; N -1.77 1.24 1.22; N -0.86 -0.34 -2.33; Si 2.32 1.31 0.90; Si -0.72 1.48 -2.33; W -0.15 -2.57 1.61; W -2.49 -0.66 1.70; N -2.96 -0.77 -0.43; W 1.87 -0.60 2.47; W 1.06 2.82 -0.94; Si -2.35 -1.16 -1.96; W -1.96 2.86 0.22; N -2.16 2.24 -1.75"}}}, {"hop": 2, "cell": 1, "between_sites_of": "W", "no_barrier": "From both sites the guest relaxed to within 1 Å of one place, so it makes no hop between them.", "no_binding": "Beside the vacancy the guest led to an arrangement that is lower for the host's own atom too, and that gain would count as binding.", "doubts": ["Some of these results are doubtful; see the notes after them."], "substitution_energy_eV": {"r²SCAN": -2.16, "PBEsol": -2.0, "RPBE": -2.03}, "barrier_of_the_host's_own_atom_eV": {"r²SCAN": 1.41, "PBEsol": 1.29, "RPBE": 1.21}, "in_r²SCAN": {"with_no_vacancy": {"distance_from_the_site_Å": 0.4, "neighbours": {"N": {"count": 6, "shortest_Å": 2.39, "mean_Å": 2.74}, "Si": {"count": 4, "shortest_Å": 2.85, "mean_Å": 3.2}, "W": {"count": 7, "shortest_Å": 3.05, "mean_Å": 3.43}}, "charge_e": 1.58, "volume_Å³": 19.1, "moment_μB": 0.0}, "at_the_start": {"neighbours": {"N": {"count": 6, "shortest_Å": 2.3, "mean_Å": 2.8}, "Si": {"count": 4, "shortest_Å": 2.97, "mean_Å": 3.26}, "W": {"count": 6, "shortest_Å": 2.98, "mean_Å": 3.4}}, "charge_e": 1.58, "volume_Å³": 20.1, "moment_μB": 0.0, "cell's_moment_μB": 0.5, "atoms_near": "N 2.30 -0.15 -0.01; N -1.71 1.52 -1.06; N 0.50 -2.64 -0.10; N -0.90 2.46 1.39; Si -2.15 -0.41 2.00; W -0.18 0.94 2.83; N -1.92 -2.08 1.33; W -0.69 0.95 -2.94; W 0.38 -2.18 -2.30; N -1.73 -2.21 -1.52; Si -1.16 -3.03 -0.09; Si -1.37 3.00 -0.24; W 2.73 -0.94 -1.65; Si 1.81 -2.83 1.07"}}, "notes_on_the_results": {"doubts": ["At the start, a host atom lies over 1 Å from its place in the hop of the host's own atom."]}}, {"hop": 3, "cell": 2, "between_sites_of": "W", "no_barrier": "From both sites the guest relaxed to within 1 Å of one place, so it makes no hop between them.", "no_binding": "The guest's places with and without the vacancy are 1.4 Å apart, so the difference between two sites might count as binding.", "doubts": ["At the start, the guest lies over 1 Å from its place in the hop of the host's own atom."], "substitution_energy_eV": {"r²SCAN": 1.81, "PBEsol": 1.63, "RPBE": 1.63}, "barrier_of_the_host's_own_atom_eV": {"r²SCAN": 0.93, "PBEsol": 0.76, "RPBE": 0.6}, "vacancy's_formation_energy_with_no_guest_eV": {"r²SCAN": 1.03, "PBEsol": 1.45, "RPBE": 1.05}, "in_r²SCAN": {"with_no_vacancy": {"distance_from_the_site_Å": 0.3, "neighbours": {"N": {"count": 4, "shortest_Å": 2.46, "mean_Å": 2.8}, "Si": {"count": 4, "shortest_Å": 2.69, "mean_Å": 2.99}, "W": {"count": 10, "shortest_Å": 2.79, "mean_Å": 3.21}}, "charge_e": 1.19, "volume_Å³": 17.3, "moment_μB": 0.0}, "at_the_start": {"neighbours": {"N": {"count": 3, "shortest_Å": 2.59, "mean_Å": 2.73}, "Si": {"count": 4, "shortest_Å": 2.79, "mean_Å": 3.13}, "W": {"count": 11, "shortest_Å": 3.08, "mean_Å": 3.4}}, "charge_e": 1.43, "volume_Å³": 18.9, "moment_μB": 0.0}}}, {"hop": 4, "cell": 3, "between_sites_of": "W", "no_barrier": "From both sites the guest relaxed to within 1 Å of one place, so it makes no hop between them.", "no_binding": "The guest's places with and without the vacancy are 2.4 Å apart, so the difference between two sites would count as binding.", "doubts": ["At the start, the guest lies over 1 Å from its place in the hop of the host's own atom."], "substitution_energy_eV": {"r²SCAN": 1.6, "PBEsol": 1.49, "RPBE": 1.48}, "barrier_of_the_host's_own_atom_eV": {"r²SCAN": 2.19, "PBEsol": 2.25, "RPBE": 2.16}, "in_r²SCAN": {"with_no_vacancy": {"distance_from_the_site_Å": 0.2, "neighbours": {"N": {"count": 3, "shortest_Å": 2.36, "mean_Å": 2.62}, "Si": {"count": 4, "shortest_Å": 2.81, "mean_Å": 2.98}, "W": {"count": 9, "shortest_Å": 2.78, "mean_Å": 3.21}}, "charge_e": 1.2, "volume_Å³": 17.7, "moment_μB": 0.0, "cell's_moment_μB": 0.4}, "at_the_start": {"neighbours": {"N": {"count": 6, "shortest_Å": 2.43, "mean_Å": 2.62}, "Si": {"count": 4, "shortest_Å": 2.89, "mean_Å": 3.23}, "W": {"count": 8, "shortest_Å": 3.18, "mean_Å": 3.61}}, "charge_e": 1.8, "volume_Å³": 18.6, "moment_μB": 0.0, "atoms_near": "N -1.37 0.06 -2.01; N 2.44 -0.11 0.38; N -1.05 2.19 0.60; N -2.60 -0.15 0.62; N 0.29 -2.39 1.26; Si -0.91 -2.73 -0.15; N -0.49 -0.14 2.90; Si -2.64 1.56 0.67; W 2.50 1.95 -0.28; W 0.57 2.78 1.52; W -2.52 -1.44 -1.41; Si -0.24 -1.83 2.89; Si 1.57 -2.82 -1.30; W 2.68 -2.15 0.77"}}}], "run_times": ["r²SCAN relaxations and elastic bands in our DFT code, for a hop into a vacancy, 4 runs (111 atoms): 34 to 45 s each on one H200.", "searches for lower electronic states, and single points in r²SCAN, PBEsol and RPBE, in our DFT code, 6 runs (111 to 112 atoms): 32 to 93 s each on one H200.", "a search for paths on the learned potential PET-MAD-S 1.6, 4 runs (111 atoms): 69 to 750 s each on 4 vCPUs (AMD EPYC, Intel Xeon).", "r²SCAN relaxations and elastic bands in our DFT code, for a hop into a vacancy, 4 runs (111 atoms): 19 to 35 s each on one H100.", "searches for lower electronic states, and single points in r²SCAN, PBEsol and RPBE, in our DFT code, 9 runs (111 to 112 atoms): 30 to 45 s each on one H100.", "r²SCAN relaxations in our DFT code, of a guest on the host's site, 4 runs (112 atoms): 182 to 263 s each on 8 vCPUs (AMD EPYC 9755).", "r²SCAN relaxation of an element's crystal in our DFT code, 2 runs (1 to 4 atoms): 9 to 338 s each on 8 vCPUs (AMD EPYC).", "PBEsol relaxation of an element's crystal in our DFT code, 2 runs (1 to 4 atoms): 7 to 19 s each on 8 vCPUs (AMD EPYC).", "RPBE relaxation of an element's crystal in our DFT code, 2 runs (1 to 4 atoms): 8 to 20 s each on 8 vCPUs (AMD EPYC)."]}